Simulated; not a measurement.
{"title": "On fluorinated monoclinic HfO₂(-111), with 18.3 F per nm², one Hf atom takes 1 THF", "sort": "ligand addition", "process": "A model of a step in thermal atomic layer etching. Materials and reagents are varied systematically, so this pair needn't be a known or workable etch.", "surface": "fluorinated monoclinic HfO₂(-111), with 18.3 F per nm². The reacting atom is one of the top Hf atoms, chosen for its bonds to F. As prepared it has 5 F and 3 O as neighbours, of which 1 F is terminal. But the starting surface here is a rebuilt form that a search found, 1.19 eV below the prepared one in r²SCAN+rVV10, in which the Hf atom has already come out onto the surface, 6.3 Å from its site, and has 6 F as neighbours. An O and an F have also traded sites 8 Å from that atom, which gives 0.2 eV of that gain.", "notation": "Each energy is that of its equation's right side less the left, so it's negative where energy is released. What isn't in square brackets is a gas. THF is tetrahydrofuran.", "series": [{"series": "On fluorides and fluorinated surfaces, a metal atom takes 1 THF", "what_changes": "the surface", "here": "fluorinated monoclinic HfO₂(-111), with 18.3 F per nm²"}, {"series": "On fluorinated monoclinic HfO₂(-111), with 18.3 F per nm², one Hf atom takes 1 of a neutral base", "what_changes": "the ligand", "here": "THF"}, {"series": "On fluorinated monoclinic HfO₂(-111), with 18.3 F per nm², one Hf atom takes one THF after another", "what_changes": "their number", "here": 1}], "method": {"slab": "The slab was cut from the bulk crystal, with 3 trilayers, of which the lowest is held. Some of the top layer's O were each exchanged for two F, at places that were sought with the learned potential PET-MAD and ranked in r²SCAN+rVV10. That layer is an oxyfluoride, with about a quarter of the F below the surface. Its back has the same ending, which is held too. For this record DFT relaxed all but the 48 held atoms of the slab's 132 (Hf₃₆O₄₈F₄₈), in a periodic cell of 11.87 by 12.09 Å at 114° (1.31 nm²) that is 30 Å high.", "dft": "Plane-wave PAW DFT in our DFT code, with a cutoff of 570 eV (around which the plane waves fade out), the Γ point alone, Gaussian smearing of 0.02 eV and a dipole correction. Each gas is one molecule in a box, at the same cutoff. Structures were converged on r²SCAN+rVV10's own forces, to 0.03 eV/Å unless a doubt says otherwise, by our optimiser, in which a learned potential only chooses the next point. Each energy is then a single point with a search for lower electronic states, magnetic ones included. The values in HSE06-D3(BJ), rev-vdW-DF2, RPBE and ωB97M-V are such single points on r²SCAN+rVV10's structures, and not those methods' own minima or saddles. RPBE has no dispersion term, so can put a state that dispersion binds, as it does a large adsorbed molecule, far too high.", "search": "Each changed surface was searched with the potential PET-MAD-S 1.6, learned from r²SCAN without spin, with D3(BJ) added, in 672 to 816 relaxations from random starts, short hot dynamics, ligands placed anew and hops of anions. Only forms in which every ligand is whole and bonded to the reacting atom, and no other metal atom has moved by over 1.6 Å, were counted. Those counts include a deeper search, from new starts and with more moves of anions, for the starting surface, the surface with 1 THF on its Hf atom and the surface without its Hf atom and 4 F. The prepared surface stays the start unless DFT puts another form over 0.1 eV lower. A further search began from a form of the state before that DFT had relaxed. More starts were then made from these states' forms and their relatives' (with other ligands, or more or fewer, on this slab or a like one), and most were first relaxed and ranked with a second learned potential. Such a start led DFT to the given form of [the starting surface], [the surface with 1 THF on its Hf atom] and [the surface without its Hf atom and 4 F]. This record's counts and times leave out that ranking, and the starts that weren't kept. Molecules' shapes and spins were searched with the learned potential OrbMol-v2. DFT relaxed the lowest one or few of each, and its own lowest is given. A lower form may exist."}, "known_errors": ["This sort of step hasn't been checked against measurements on surfaces.", "A search with twice the effort and another seed led DFT to a form of one of the changed surfaces over 0.1 eV lower in 11 of 46 repeated cases (by up to 1.33 eV). Those repeats were made without any deeper search. On halides, slabs with 1.5 to 2.1 times the atoms changed 12 cases' energies by 0.076 eV on average (2.1% of their mean size), and by at most 0.22. VASP, on the same structures and where it found the same total moments, changed 26 cases' energies by 0.035 eV on average (1.3% of their mean size), and by at most 0.18. A finer k-mesh changed 24 cases' energies by 0.007 eV on average (0.2% of their mean size), and by at most 0.08.", "With two or more ligands on the atom, one search alone can miss a far lower form. ", "Molecules and crystals passed our check of the changes between like cases, against measured or tabulated enthalpies, which include the vibrations that these energies lack. r²SCAN+rVV10's mean errors, with their shares of the enthalpies' mean size, were 0.17 eV (5%) for 19 sublimations of halides, 0.10 eV (9%) for 13 gaseous dimers and adducts, 0.31 eV (33%) for 9 gas reactions that each exchange two to four F for Cl (half of it from InF₃ alone) and 0.33 eV (35%) for 4 reactions that form gaseous acetylacetonates. In the first two groups its values mostly lie above the enthalpies. On r²SCAN+rVV10's structures the four shares were 4, 8, 50 and 52% in HSE06-D3(BJ); 11, 10, 39 and 46% in rev-vdW-DF2; 43, 42, 41 and 53% in RPBE; 4, 5, 35 and 24% in ωB97M-V.", "Energies are electronic ones, extrapolated to no smearing, with no zero-point, thermal or entropy terms and no spin–orbit coupling. They hold for this slab and coverage, and the slab's size wasn't varied for this case.", "These are differences between minima. No barrier was calculated, nor any decomposition of the ligands, and each gas is the one written molecule, though some would condense or form larger ones."], "values": [{"quantity": "energy to take up the last ligand", "definition": "[the starting surface] + THF → [the surface with 1 THF on its Hf atom]", "eV": {"r²SCAN+rVV10": -1.97, "HSE06-D3(BJ)": -1.77, "rev-vdW-DF2": -1.55, "RPBE": -0.04, "ωB97M-V": -1.98}, "agreement": "The 4 methods with dispersion agree on the sign, and span 0.43 eV, or 22% of r²SCAN+rVV10's value. RPBE, without dispersion, has the same sign as r²SCAN+rVV10."}, {"quantity": "energy for the atom to leave with its ligands", "definition": "[the surface with 1 THF on its Hf atom] → [the surface without its Hf atom and 4 F] + HfF₄(THF)", "eV": {"r²SCAN+rVV10": 3.64, "HSE06-D3(BJ)": 3.38, "rev-vdW-DF2": 2.81, "RPBE": 0.55, "ωB97M-V": 3.76}, "agreement": "The 4 methods with dispersion agree on the sign, and span 0.95 eV, or 26% of r²SCAN+rVV10's value. RPBE, without dispersion, has the same sign as r²SCAN+rVV10."}, {"quantity": "energy for the atom to leave as its plain halide", "definition": "[the starting surface] → [the surface without its Hf atom and 4 F] + HfF₄", "eV": {"r²SCAN+rVV10": 2.78, "HSE06-D3(BJ)": 2.59, "rev-vdW-DF2": 2.19, "RPBE": 1.03, "ωB97M-V": 2.87}, "agreement": "The 4 methods with dispersion agree on the sign, and span 0.68 eV, or 24% of r²SCAN+rVV10's value. RPBE, without dispersion, has the same sign as r²SCAN+rVV10."}, {"quantity": "energy of the whole removal from this site", "definition": "[the starting surface] + THF → [the surface without its Hf atom and 4 F] + HfF₄(THF)", "eV": {"r²SCAN+rVV10": 1.67, "HSE06-D3(BJ)": 1.62, "rev-vdW-DF2": 1.26, "RPBE": 0.51, "ωB97M-V": 1.77}, "agreement": "The 4 methods with dispersion agree on the sign, and span 0.51 eV, or 31% of r²SCAN+rVV10's value. RPBE, without dispersion, has the same sign as r²SCAN+rVV10."}], "notes": ["With 1 THF, 1 of the surface's own O has changed site. That state's energy includes this, on which the methods can differ much."], "states": {"about": "All of these are r²SCAN+rVV10's, unless a key names another method. An atom's number is its place in the cell, and a bonded neighbour is any atom within about 1.3 times the sum of the covalent radii. A slab's gap and edges are those of the whole thin slab at its k-points, surface states and underside included, so they aren't the material's own. Where a molecule has no bound empty level, its LUMO is a state of its box. The dipole is the whole cell's, and is positive where its positive end is on top. Numbers differ from state to state. Positions are those of the reacting atom, its ligands and their bonded neighbours, or of the atoms around a vacancy, with the vacuum along +z.", "each": [{"state": "the starting surface", "formula": "Hf₃₆O₄₈F₄₈", "other_starts_relaxed_by_dft_lie_higher_by_eV": [0.22, 0.35, 0.62, 0.67, 0.68, 0.76, 0.77, 0.9, 1.19], "bonded_neighbours_Å": {"Hf112": "F127 1.88, F131 1.89, F95 1.89, F125 2.19, F130 2.20, F128 2.22"}, "bonds_that_tie_it_to_the_surface_Å": {"Hf112": [2.19, 2.2, 2.22]}, "bader_charges_e": {"Hf112": 2.85}, "gap_eV": {"r²SCAN+rVV10": 5.09, "HSE06-D3(BJ)": 6.27}, "band_edges_from_the_vacuum_eV": {"r²SCAN+rVV10": {"highest_filled": -9.91, "lowest_empty": -4.83}, "HSE06-D3(BJ)": {"highest_filled": -10.78, "lowest_empty": -4.51}}, "dipole_e_Å": -0.24, "positions_Å": "F95 0.26 -3.77 18.75; Hf112 -0.50 -2.18 18.07; F125 -1.22 -0.74 16.59; F127 -1.98 -1.86 19.19; F128 0.85 -2.43 16.33; F130 -1.84 -3.41 16.84; F131 0.70 -0.86 18.68"}, {"state": "the surface with 1 THF on its Hf atom", "formula": "Hf₃₆C₄H₈O₄₉F₄₈", "other_starts_relaxed_by_dft_lie_higher_by_eV": [0.44, 0.53, 0.58, 1.26, 1.38, 1.51, 1.54, 1.55, 1.99], "bonded_neighbours_Å": {"Hf112": "F131 1.89, F95 1.89, F130 2.05, F128 2.13, F125 2.13, O133 2.11"}, "bonds_that_tie_it_to_the_surface_Å": {"Hf112": [2.05, 2.13, 2.13]}, "ligands'_bonds_to_metal_atoms_Å": ["THF: O133–Hf112 2.11"], "rise_from_its_starting_place_Å": -0.11, "bader_charges_e": {"Hf112": 2.87, "O133": -1.12, "sum over the ligands": 0.16}, "gap_eV": {"r²SCAN+rVV10": 5.02, "HSE06-D3(BJ)": 6.22}, "band_edges_from_the_vacuum_eV": {"r²SCAN+rVV10": {"highest_filled": -8.1, "lowest_empty": -3.08}, "HSE06-D3(BJ)": {"highest_filled": -8.98, "lowest_empty": -2.76}}, "dipole_e_Å": 1.05, "positions_Å": "F95 0.38 -3.43 18.97; Hf112 -0.47 -2.09 17.96; F125 -1.10 -0.62 16.54; F128 0.90 -2.44 16.36; F130 -1.76 -3.30 16.92; F131 -1.79 -1.45 19.16; O133 0.92 -0.64 18.63; C134 2.32 -0.96 19.01; C135 2.85 0.34 19.57; C136 2.08 1.40 18.78; C137 0.69 0.82 18.71; H138 2.28 -1.78 19.71; H139 2.84 -1.25 18.10; H140 3.93 0.42 19.42; H141 2.64 0.42 20.64; H142 2.51 1.51 17.78; H143 2.08 2.38 19.26; H144 0.14 1.11 17.82; H145 0.10 0.99 19.61"}, {"state": "THF", "formula": "C₄H₈O", "bader_charges_e": {"O1": -1.09}}, {"state": "the surface without its Hf atom and 4 F", "formula": "Hf₃₅O₄₈F₄₄", "other_starts_relaxed_by_dft_lie_higher_by_eV": [0.29, 0.32, 0.35, 0.35, 0.69, 0.93, 1.0, 1.0, 1.02, 1.18], "bonded_neighbours_Å": {"F124": "Hf105 1.89", "F126": "Hf111 1.89", "F121": "Hf103 1.89", "Hf105": "F124 1.89, F100 2.22, O93 2.11, O110 2.14, O88 2.18, O86 2.21, O80 2.23", "F123": "Hf106 1.90", "Hf112": "F127 1.87, F116 2.10, F99 2.22, F113 2.43, O85 2.05, O110 2.12, O88 2.14", "Hf106": "F123 1.90, F119 2.18, O89 2.10, O108 2.12, O85 2.14, O91 2.23, O79 2.27"}, "gap_eV": {"r²SCAN+rVV10": 5.04, "HSE06-D3(BJ)": 6.23}, "dipole_e_Å": -0.01, "positions_Å": "Hf105 -3.50 9.35 14.50; Hf106 2.61 13.06 14.53; Hf112 -0.61 10.79 15.18; F121 -6.46 10.78 16.63; F123 2.82 12.85 16.41; F124 -3.72 9.42 16.38; F126 -7.11 7.24 16.94"}, {"state": "HfF₄(THF)", "formula": "HfC₄H₈OF₄", "bonded_neighbours_Å": {"Hf1": "F2 1.90, F5 1.91, F3 1.91, F4 1.91, O6 2.28"}, "bader_charges_e": {"Hf1": 2.8, "F2": -0.71, "F3": -0.72, "F4": -0.72, "F5": -0.72, "O6": -1.12}, "homo_lumo_gap_eV": {"r²SCAN+rVV10": 7.14, "HSE06-D3(BJ)": 7.75}, "positions_Å": "Hf1 11.75 7.77 7.19; F2 13.53 7.60 6.53; F3 11.07 6.05 6.71; F4 12.15 8.21 9.01; F5 11.14 9.21 6.10; O6 9.65 7.92 8.06; C7 8.50 7.55 7.24; C8 7.38 8.48 7.68; C9 7.75 8.78 9.14; C10 9.26 8.91 9.05; H11 8.28 6.50 7.46; H12 8.77 7.65 6.20; H13 7.41 9.40 7.10; H14 6.40 8.03 7.57; H15 7.28 9.68 9.53; H16 7.48 7.93 9.78; H17 9.56 9.90 8.69; H18 9.80 8.68 9.96"}, {"state": "HfF₄", "formula": "HfF₄", "bonded_neighbours_Å": {"Hf1": "F5 1.89, F2 1.89, F4 1.89, F3 1.89"}, "bader_charges_e": {"Hf1": 2.78, "F5": -0.69}}]}, "run_times": ["r²SCAN+rVV10 relaxation in our DFT code, with the learned potential PET-MAD choosing the steps, 36 runs (127 to 145 atoms): 49 to 308 s each on 16 vCPUs (AMD EPYC, AMD EPYC 9755, Intel Xeon).", "r²SCAN+rVV10 single point in our DFT code, with a search for lower electronic states, 36 runs (127 to 145 atoms): 107 to 519 s each on 16 vCPUs (AMD EPYC, AMD EPYC 9755, Intel Xeon, Intel Xeon 6975P-C).", "search for low forms with the learned potential PET-MAD and D3(BJ), 9 runs (127 to 145 atoms): 821 to 8,477 s each on 16 vCPUs (AMD EPYC, Intel Xeon).", "search for low forms with the learned potential PET-MAD and D3(BJ), 2 runs (132 atoms): 2,645 to 3,143 s each on 32 vCPUs (AMD EPYC).", "rev-vdW-DF2 single point in our DFT code, with a search for lower electronic states, 4 runs (127 to 145 atoms): 71 to 193 s each on 16 vCPUs (AMD EPYC, AMD EPYC 9755).", "RPBE single point in our DFT code, with a search for lower electronic states, 4 runs (127 to 145 atoms): 51 to 195 s each on 16 vCPUs (AMD EPYC, AMD EPYC 9755).", "HSE06-D3(BJ) single point in our DFT code, with a search for lower electronic states, 4 runs (127 to 145 atoms): 23 to 31 s each on one H100.", "ωB97M-V single point in our DFT code, with a search for lower electronic states, 4 runs (127 to 145 atoms): 56 to 68 s each on one H100.", "search for a molecule's low forms with the learned potential OrbMol-v2, 3 runs (5 to 18 atoms): 16 to 85 s each on 8 vCPUs (AMD EPYC, Intel Xeon).", "r²SCAN+rVV10 relaxation of a molecule in our DFT code, with the learned potential OrbMol-v2 choosing the steps, 3 runs (5 to 18 atoms): 16 to 36 s each on 16 vCPUs (AMD EPYC).", "r²SCAN+rVV10 single point of a molecule in our DFT code, with a search for lower electronic states, 2 runs (5 to 13 atoms): 41 to 57 s each on 8 vCPUs (AMD EPYC).", "rev-vdW-DF2 single point of a molecule in our DFT code, with a search for lower electronic states, 2 runs (5 to 13 atoms): 22 to 26 s each on 8 vCPUs (AMD EPYC).", "RPBE single point of a molecule in our DFT code, with a search for lower electronic states, 2 runs (5 to 13 atoms): 11 to 13 s each on 8 vCPUs (AMD EPYC).", "HSE06-D3(BJ) single point of a molecule in our DFT code, with a search for lower electronic states (13 atoms): 38 s on 8 vCPUs (AMD EPYC).", "a run of our DFT code that needed more memory (13 atoms): 41 s on 8 vCPUs (AMD EPYC).", "ωB97M-V single point of a molecule in our DFT code, with a search for lower electronic states (13 atoms): 18 s on one H200.", "r²SCAN+rVV10 single point of a molecule in our DFT code, with a search for lower electronic states (18 atoms): 50 s on 16 vCPUs (AMD EPYC).", "rev-vdW-DF2 single point of a molecule in our DFT code, with a search for lower electronic states (18 atoms): 65 s on 16 vCPUs (Intel Xeon).", "RPBE single point of a molecule in our DFT code, with a search for lower electronic states (18 atoms): 31 s on 16 vCPUs (Intel Xeon).", "HSE06-D3(BJ) single point of a molecule in our DFT code, with a search for lower electronic states (18 atoms): 12 s on one H100.", "ωB97M-V single point of a molecule in our DFT code, with a search for lower electronic states, 2 runs (5 to 18 atoms): 17 to 23 s each on one H100.", "HSE06-D3(BJ) single point of a molecule in our DFT code, with a search for lower electronic states (5 atoms): 11 s on one H200."]}